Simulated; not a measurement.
{"formula": "Li2TlMnCl6", "space_group": "P-1", "property": "band gap", "method": {"name": "HSE06, without phonons or spin–orbit coupling, but for the values that name the coupling", "program": "dft", "known_error": "In our tests on 44 magnetic insulators of 3d metals, HSE06 missed the measured gap, mostly an edge of absorption, by 0.7 eV on average, and was usually too wide."}, "notes": ["The least direct gap is taken within one spin.", "HSE06's band edges were sought on its k-mesh, at points where the ground state's bands lie at or near their edges, and where its own levels pointed to a narrower gap. So a place that symmetry doesn't fix is usually taken from those bands, and is only rough.", "HSE06 can hold up moments and open a false gap in a compound that is really a metal, as many with one d electron or a mixed valence are.", "That is with the moments along c, and is only an estimate, since a magnet's band edges may be other states in the two methods.", "Coordinates of k are in the reciprocal axes of the conventional cell.", "The remaining notes are on the crystal's structure and ground state.", "r²SCAN+U+rVV10 can choose the wrong magnetic order, or give one to a crystal that really has none."], "caution": "The crystal's structure or ground state is in some doubt; see the notes after the results.", "structure": {"cell": {"a": 6.14, "b": 6.204, "c": 8.17, "alpha": 69.66, "beta": 66.52, "gamma": 62.71}, "sites": [["Li", "2i", 0.1546, 0.166, 0.488], ["Tl", "1a", 0, 0, 0], ["Mn", "1h", 0.5, 0.5, 0.5], ["Cl", "2i", 0.1197, 0.4449, 0.6844], ["Cl", "2i", 0.2465, 0.8871, 0.3038], ["Cl", "2i", 0.4445, 0.7494, 0.6811]], "relaxed_in": "r²SCAN+U+rVV10 (U = 1.7 eV on Mn)", "starting_structure": "a calculated one from the Alexandria database"}, "values": {"band_gap_eV": 1.13, "gap_type": "indirect", "valence_top_at": "zone-boundary point k = (0.5, 0, 0.5)", "conduction_bottom_at": "zone-boundary point k = (0.5, 0, 0)", "least_direct_gap_eV": 1.28, "least_direct_gap_at": "near k = (0.44, 0.05, 0.59)", "band_gap_with_spin_orbit_eV": 1.12, "sizes_of_the_largest_moments_within_atomic_spheres_μB": {"Mn": 3.77}}, "ground_state": {"method": "r²SCAN+U+rVV10", "program": "dft", "energy_above_hull_meV_per_atom": 69, "band_gap_eV": 0.2, "band_gap_with_spin_orbit_eV": 0.19, "magnetic_order": "ferromagnetic", "kind_of_order_is_decided_in_this_method": false}, "notes_on_the_results": {"notes": ["Both edges belong to the majority spin.", "The gap with spin–orbit coupling is HSE06's, less the 0.01 eV that the coupling takes from the gap in r²SCAN+U+rVV10 on this structure.", "The coupling changes the ground state's gap by at most a third, and on average narrows its direct gaps by under a third of the least one, so the bands are taken not to be inverted by it.", "The remaining notes are on the crystal's structure and ground state.", "The magnetic order is undecided, since the lowest states are too close to rank with confidence.", "The gap depends on the order: in r²SCAN+U+rVV10 and on the same k-points, another state, with opposed spins and no net moment, has a gap that is 0.18 eV wider."]}, "run_times": {"this_property": ["HSE06 single point with band energies, 3 runs (10 atoms, 32 k-points, spin-polarised): from 23 s (bands at 14 k-points) to 55 s (bands at 3 k-points) on 16 vCPUs, summing to 2.0 min."]}}